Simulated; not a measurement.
{"formula": "Mg6Pd3Ag", "space_group": "P2_1/m", "property": "plasma frequency and Fermi velocity", "method": {"name": "r²SCAN", "program": "The DFT code and BoltzTraP2 26.3.1", "known_error": "In our tests on 28 metals, its plasma frequencies missed the measured ones by 13% in the median and were mostly too high, most of all in the magnets Fe and FeSn, at 1.7 and 2.6 times the measured."}, "caution": "Some of these results are doubtful; see the notes after them.", "structure": {"cell": {"a": 8.033, "b": 4.552, "c": 9.704, "beta": 104.62}, "sites": [["Mg", "2e", 0.0344, 0.25, 0.4059], ["Mg", "2e", 0.236, 0.25, 0.9845], ["Mg", "2e", 0.3441, 0.25, 0.2994], ["Mg", "2e", 0.4287, 0.25, 0.6007], ["Mg", "2e", 0.6741, 0.25, 0.2087], ["Mg", "2e", 0.8712, 0.25, 0.8109], ["Pd", "2e", 0.1437, 0.25, 0.6966], ["Pd", "2e", 0.7409, 0.25, 0.5144], ["Pd", "2e", 0.9598, 0.25, 0.1061], ["Ag", "2e", 0.5527, 0.25, 0.8994]], "relaxed_in": "r²SCAN", "starting_structure": "a calculated one from the Alexandria database"}, "values": {"plasma_frequency_eV": null, "rms_fermi_velocity_1e5_m_per_s": null, "resistivity_times_mean_free_path_1e-16_ohm_m2": null}, "ground_state": {"method": "r²SCAN", "program": "dft", "energy_above_hull_meV_per_atom": 22, "magnetic_order": "none"}, "notes_on_the_results": {"notes": ["The sums over the Fermi surface are at 300 K, without spin–orbit coupling. The plasma frequency is Drude's, unscreened. All electrons are taken to have one mean free path λ, which isn't calculated. Correlations that make electrons heavier are left out. The figures below failed a check, so they are only a guide, and aren't given as values.", "The plasma frequency is 6.38 eV along b, 6.19 at 15° from the normal to the ab plane and 5.71 at 15° from a, with a root mean square of 6.10. The root-mean-square velocity is 8.58 × 10⁵ m/s. On their own k-mesh, these sums have 0.33 states per eV and atom at the Fermi level.", "The resistivity times λ is 11.0 × 10⁻¹⁶ Ω m² along b, 11.9 at 6° from the normal to the ab plane and 13.2 at 6° from a, with a harmonic mean of 12.0.", "These figures aren't quite converged: between the two densest k-meshes that were used, the lowest, the middle and the highest plasma frequency differ by 0.22, 0.21 and 0.17 eV, and their root mean square by 3%.", "These figures fail our check of the slopes at some points, where the interpolated ones are about 7% too shallow."]}, "run_times": {"this_property": ["r²SCAN single point with band energies, 28 runs (20 atoms, 140 k-points): from 13 s (bands at 64 k-points) to 2.2 min (bands at 722 k-points) on 16 vCPUs, summing to 32 min.", "BoltzTraP2, band interpolation and Boltzmann transport, 4 runs (20 atoms): from 5 s (9 bands, 64 irreducible k-points) to 20 s (10 bands, 1,254 irreducible k-points) on 4 vCPUs (AMD EPYC), summing to 40 s.", "BoltzTraP2, band interpolation and Boltzmann transport, 2 runs (20 atoms, 10 bands): 32 s (3,321 irreducible k-points) and 4.0 min (9,389 irreducible k-points) on 32 vCPUs.", "Together these used 11 vCPU-hours."]}}